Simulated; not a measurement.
{"formula": "FeSn3", "space_group": "I4_1/acd", "property": "magnetic ground state among collinear orders", "method": {"name": "r²SCAN", "program": "dft", "known_error": "On metals of V to Ni other than oxides and halides in our tests, it told rightly whether a magnet has a net moment or is an antiferromagnet in 82 of 96, made strong magnets' net moments 14% too large on average, and gave moments to 13 of 22 that have no magnetic order. Its competing phases and elements may have used any of our builds. Put on one zero, their energies agreed within 0.13 meV per atom in nine of ten, but about one magnetic run in fifty ended in another state."}, "notes": ["The moments are spins alone, and a site's is that within a sphere whose radius is about 0.4 of its atom's shortest bond.", "A label such as Sn1 counts that element's sites, in the structure's order.", "The values with spin–orbit coupling rest on a further run, with no atom moved and the spins started along c. All the others leave it out.", "Moments that are too large can reverse the polarisation's sign, as they do in iron.", "r²SCAN puts the magnetic metals Cr, Fe and Co too low in energy beside many of their compounds, so one that has been made can seem unstable, most of all where that element is among its competing phases. r²SCAN puts grey tin, the reference for Sn, about 0.1 eV per atom too far below white tin, the metal (against the real difference in Mehl et al., arXiv:2010.07168). So a metal's formation energy can be about 0.1 eV too high for each Sn atom, as our fit to measured intermetallics also finds, with a wide scatter. That changes its energy above the hull only where elemental Sn is a competing phase.", "In our tests r²SCAN made most magnetic metals' net moments too large, a few by over half. A weak moment can be several times too large, and even a large one may not be real."], "caution": "Some of these results are doubtful; see the notes after them.", "values": {"magnetic_order": "ferromagnetic", "kind_of_order_is_decided_in_this_method": true, "net_moment_μB_per_formula_unit": 2.23, "magnetisation_T": 0.29, "site_moments_μB": {"Fe": 2.48, "Sn1": -0.05}, "spin_polarisation_at_fermi_level_percent": -7, "with_spin_orbit": {"sizes_of_spin_moments_μB": {"Fe": 2.48}, "net_spin_moment_μB_per_formula_unit": 2.23}, "without_it_on_the_same_k_points": {"sizes_of_spin_moments_μB": {"Fe": 2.48}, "net_spin_moment_μB_per_formula_unit": 2.24}, "list_of_orders": [{"order": "parallel spins", "energy_meV_per_magnetic_atom": 0}, {"order": "spins opposed in none of the Fe–Fe pairs at 2.55 Å, none at 4.55 Å and all at 7.05 Å", "energy_meV_per_magnetic_atom": 7.0}, {"order": "spins opposed in none of the Fe–Fe pairs at 2.55 Å, half at 4.55 Å and half at 7.05 Å", "energy_meV_per_magnetic_atom": 10.2}, {"order": "spins opposed in none of the Fe–Fe pairs at 2.55 Å, half at 4.55 Å and 1/4 at 7.05 Å", "energy_meV_per_magnetic_atom": 35}, {"order": "spins opposed in all of the Fe–Fe pairs at 2.55 Å, all at 4.55 Å and half at 7.05 Å", "energy_meV_per_magnetic_atom": 125}]}, "structure": {"origin_choice": 2, "cell": {"a": 6.436, "c": 35.29}, "sites": [["Fe", "16d", 0, 0.25, 0.3389], ["Sn", "16f", 0.1571, 0.4071, 0.125], ["Sn", "32g", 0.2358, 0.0126, 0.0427]], "relaxed_in": "r²SCAN", "starting_structure": "a guess, made by putting other elements into another crystal's structure, and relaxing or resizing it with learned potentials"}, "ground_state": {"method": "r²SCAN", "program": "dft", "energy_above_hull_meV_per_atom": 159}, "notes_on_the_results": {"notes": ["By their coarse meshes of k-points, the list's energies can be several meV off.", "The polarisation is averaged over about 0.1 eV, and is negative since it favours the minority spin.", "This is the lowest state found from 13 collinear starts. The list's distances and energies, per Fe, are from rougher runs with fewer k-points, on the structure relaxed from parallel spins. With the two compared states relaxed and with the full k-points, the best other state lies 7.7 meV per Fe higher. The list leaves out further states, from +43 up."]}}